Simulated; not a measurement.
{"material": "amorphous Zr₀.₉P₀.₁O₂.₀₅ on 4H-SiC", "family": "amorphous insulators on GaN and silicon carbide", "design": {"channel": "4H-SiC", "host": "Zr", "guest": "P", "share": 0.1, "nitrogen": 0}, "what": "one periodic stack of amorphous Zr₀.₉P₀.₁O₂.₀₅ and 4H-SiC(0001), with two interfaces", "formula": "Zr31C120H24O84P4Si120", "method": "Quenched from the melt with the learned potential PET-MAD, and partly relaxed in r²SCAN with the channel's inner planes held. The barriers use this stack's line-up, HSE06 edges for the channel, and dielectric-dependent PBE0 edges for the vibrating glass. The channel is two mirrored halves, whose backs are capped with hydrogen and face each other across a gap.", "check_against_measurements": {"summary": "Barriers for holes were compared with 18 photoemission values from three groups, mostly of simple oxides on GaN. A change of insulator within one group's values was 0.63 eV off, against 1.03 eV for predicting no change, but among the metal oxides alone it was hardly better than predicting no change. Barriers for electrons failed the same check (1.6 eV off, no better than no change), and oxynitrides, the interface's own dipole and the other properties are unchecked.", "properties": {"barrier for holes": {"bar": "missed, with an error in a change of 0.63 eV, where 0.5 was allowed and predicting no change gives 1.03", "least_change_taken_as_resolved": "0.65 eV"}}, "failed": {"barrier for electrons": "an error in a change of 1.63 eV, against a bar of 0.50 and 1.60 for predicting no change"}}, "known_limit": "Against 12 measured cases on GaN and SiC, ten of this method's conduction edges were within about 0.8 eV, as often high as low. MgO's was about 3 eV too low, and that of an oxide of Al and Ti 1.5 eV too high. So a change in the barrier for electrons between insulators was no better than predicting none.", "caveats": ["By our own rule, a cell is partly crystallised if its cations' strongest Bragg peak is over half a perfect crystal's. Glassy ones have 0.15 to 0.4 of it, and some lie between.", "The hybrid's gaps of these glasses can miss those of real films by about 2 eV either way. Silica's is 9.9 eV against a measured 8.9 (Afanas'ev and Stesmans, 2000), and MgO's barriers on GaN are 2.3 eV for holes and 0.1 for electrons, against a measured 1.2 and 2.8 (Supardan and colleagues, 2019)."], "quench_ps": 13.8, "partly_crystallised": false, "strongest_bragg_peak_of_the_cations": 0.269, "barriers_ev": {"electrons": 0.992, "holes": 1.667}, "r2scan_gap_at_one_k_point_ev": 2.711, "largest_force_left_ev_angstrom": 0.097, "structure_from_learned_potential": {"lattice_angstrom": [[9.228, 5.328, 0.0], [-9.228, 5.328, 0.0], [0.0, 0.0, 47.417]], "sites_fractional": [["Si", 0.9981, 0.4973, 0.5777], ["Si", 0.1654, 0.8317, 0.5774], ["Si", 0.9973, 0.9979, 0.5765], ["Si", 0.165, 0.3332, 0.5783], ["Si", 0.3334, 0.6663, 0.5773], ["Si", 0.3305, 0.1622, 0.577], ["Si", 0.4959, 0.4937, 0.5781], ["Si", 0.6637, 0.8314, 0.5778], ["Si", 0.4981, 0.9964, 0.5783], ["Si", 0.6661, 0.332, 0.5776], ["Si", 0.837, 0.6662, 0.5775], ["Si", 0.8331, 0.1643, 0.5786], ["C", 0.1656, 0.6644, 0.5648], ["C", 0.3327, 0.9974, 0.5645], ["C", 0.1647, 0.1665, 0.5646], ["C", 0.3326, 0.4985, 0.5649], ["C", 0.4991, 0.8312, 0.5643], ["C", 0.4983, 0.3304, 0.5646], ["C", 0.6655, 0.6634, 0.5659], ["C", 0.8299, 0.9971, 0.5645], ["C", 0.6659, 0.1643, 0.5654], ["C", 0.8336, 0.4991, 0.5644], ["C", 0.9997, 0.8326, 0.5639], ["C", 0.9986, 0.3313, 0.5649], ["Si", 0.1664, 0.6662, 0.5249], ["Si", 0.3333, 0.9995, 0.5248], ["Si", 0.1662, 0.1669, 0.5248], ["Si", 0.3332, 0.4996, 0.5249], ["Si", 0.4999, 0.8331, 0.5247], ["Si", 0.4997, 0.333, 0.5248], ["Si", 0.6663, 0.666, 0.5252], ["Si", 0.8324, 0.9995, 0.5248], ["Si", 0.6666, 0.1661, 0.5252], ["Si", 0.8336, 0.5, 0.5247], ["Si", 0.9999, 0.8331, 0.5245], ["Si", 0.9996, 0.3328, 0.525], ["C", 0.1667, 0.5, 0.5117], ["C", 0.3333, 0.8333, 0.5117], ["C", 0.1667, 1.0, 0.5117], ["C", 0.3333, 0.3333, 0.5117], ["C", 0.5, 0.6667, 0.5117], ["C", 0.5, 0.1667, 0.5117], ["C", 0.6667, 0.5, 0.5117], ["C", 0.8333, 0.8333, 0.5117], ["C", 0.6667, 1.0, 0.5117], ["C", 0.8333, 0.3333, 0.5117], ["C", 0.0, 0.6667, 0.5117], ["C", 0.0, 0.1667, 0.5117], ["Si", 0.1667, 0.5, 0.4717], ["Si", 0.3333, 0.8333, 0.4717], ["Si", 0.1667, 1.0, 0.4717], ["Si", 0.3333, 0.3333, 0.4717], ["Si", 0.5, 0.6667, 0.4717], ["Si", 0.5, 0.1667, 0.4717], ["Si", 0.6667, 0.5, 0.4717], ["Si", 0.8333, 0.8333, 0.4717], ["Si", 0.6667, 1.0, 0.4717], ["Si", 0.8333, 0.3333, 0.4717], ["Si", 0.0, 0.6667, 0.4717], ["Si", 0.0, 0.1667, 0.4717], ["C", 0.1667, 0.6667, 0.4584], ["C", 0.3333, 0.0, 0.4584], ["C", 0.1667, 0.1667, 0.4584], ["C", 0.3333, 0.5, 0.4584], ["C", 0.5, 0.8333, 0.4584], ["C", 0.5, 0.3333, 0.4584], ["C", 0.6667, 0.6667, 0.4584], ["C", 0.8333, 0.0, 0.4584], ["C", 0.6667, 0.1667, 0.4584], ["C", 0.8333, 0.5, 0.4584], ["C", 0.0, 0.8333, 0.4584], ["C", 0.0, 0.3333, 0.4584], ["Si", 0.1667, 0.6667, 0.4186], ["Si", 0.3333, 0.0, 0.4186], ["Si", 0.1667, 0.1667, 0.4186], ["Si", 0.3333, 0.5, 0.4186], ["Si", 0.5, 0.8333, 0.4186], ["Si", 0.5, 0.3333, 0.4186], ["Si", 0.6667, 0.6667, 0.4186], ["Si", 0.8333, 0.0, 0.4186], ["Si", 0.6667, 0.1667, 0.4186], ["Si", 0.8333, 0.5, 0.4186], ["Si", 0.0, 0.8333, 0.4186], ["Si", 0.0, 0.3333, 0.4186], ["C", 1.0, 0.5, 0.4055], ["C", 0.1667, 0.8333, 0.4055], ["C", 0.0, 0.0, 0.4055], ["C", 0.1667, 0.3333, 0.4055], ["C", 0.3333, 0.6667, 0.4055], ["C", 0.3333, 0.1667, 0.4055], ["C", 0.5, 0.5, 0.4055], ["C", 0.6667, 0.8333, 0.4055], ["C", 0.5, 1.0, 0.4055], ["C", 0.6667, 0.3333, 0.4055], ["C", 0.8333, 0.6667, 0.4055], ["C", 0.8333, 0.1667, 0.4055], ["Si", 1.0, 0.5, 0.3655], ["Si", 0.1667, 0.8333, 0.3655], ["Si", 0.0, 0.0, 0.3655], ["Si", 0.1667, 0.3333, 0.3655], ["Si", 0.3333, 0.6667, 0.3655], ["Si", 0.3333, 0.1667, 0.3655], ["Si", 0.5, 0.5, 0.3655], ["Si", 0.6667, 0.8333, 0.3655], ["Si", 0.5, 1.0, 0.3655], ["Si", 0.6667, 0.3333, 0.3655], ["Si", 0.8333, 0.6667, 0.3655], ["Si", 0.8333, 0.1667, 0.3655], ["C", 0.1667, 0.6667, 0.3522], ["C", 0.3333, 0.0, 0.3522], ["C", 0.1667, 0.1667, 0.3522], ["C", 0.3333, 0.5, 0.3522], ["C", 0.5, 0.8333, 0.3522], ["C", 0.5, 0.3333, 0.3522], ["C", 0.6667, 0.6667, 0.3522], ["C", 0.8333, 0.0, 0.3522], ["C", 0.6667, 0.1667, 0.3522], ["C", 0.8333, 0.5, 0.3522], ["C", 0.0, 0.8333, 0.3522], ["C", 0.0, 0.3333, 0.3522], ["H", 0.1667, 0.6667, 0.3297], ["H", 0.3333, 0.0, 0.3297], ["H", 0.1667, 0.1667, 0.3297], ["H", 0.3333, 0.5, 0.3297], ["H", 0.5, 0.8333, 0.3297], ["H", 0.5, 0.3333, 0.3297], ["H", 0.6667, 0.6667, 0.3297], ["H", 0.8333, 0.0, 0.3297], ["H", 0.6667, 0.1667, 0.3297], ["H", 0.8333, 0.5, 0.3297], ["H", 0.0, 0.8333, 0.3297], ["H", 0.0, 0.3333, 0.3297], ["Si", 0.9988, 0.5045, 0.0003], ["Si", 0.1677, 0.8371, 0.0014], ["Si", 0.9985, 0.0061, 0.9983], ["Si", 0.1674, 0.337, 0.9989], ["Si", 0.3331, 0.6732, 0.0007], ["Si", 0.333, 0.1753, 0.9983], ["Si", 0.5013, 0.5054, 0.0001], ["Si", 0.6696, 0.8372, 0.9997], ["Si", 0.4988, 0.0045, 0.0017], ["Si", 0.6673, 0.3379, 0.9994], ["Si", 0.831, 0.665, 0.9988], ["Si", 0.8319, 0.1712, 0.0003], ["C", 0.1672, 0.6705, 0.0138], ["C", 0.3327, 0.006, 0.0132], ["C", 0.1654, 0.1693, 0.0127], ["C", 0.3338, 0.5061, 0.0126], ["C", 0.5016, 0.8374, 0.013], ["C", 0.5006, 0.3378, 0.0128], ["C", 0.6682, 0.6707, 0.013], ["C", 0.8328, 0.0036, 0.0133], ["C", 0.6646, 0.1699, 0.0131], ["C", 0.8321, 0.5023, 0.0138], ["C", 0.9988, 0.8359, 0.0112], ["C", 0.0005, 0.3371, 0.0127], ["Si", 0.1667, 0.6669, 0.0535], ["Si", 0.3332, 0.0017, 0.0532], ["Si", 0.1662, 0.1669, 0.0525], ["Si", 0.3332, 0.501, 0.0529], ["Si", 0.5006, 0.8339, 0.0533], ["Si", 0.5001, 0.3341, 0.0527], ["Si", 0.6672, 0.6672, 0.0529], ["Si", 0.8336, 0.0007, 0.053], ["Si", 0.6662, 0.1673, 0.0532], ["Si", 0.8327, 0.5003, 0.0531], ["Si", 0.9995, 0.8338, 0.0524], ["Si", 0.0002, 0.3337, 0.0527], ["C", 0.1667, 0.5, 0.0663], ["C", 0.3333, 0.8333, 0.0663], ["C", 0.1667, 1.0, 0.0663], ["C", 0.3333, 0.3333, 0.0663], ["C", 0.5, 0.6667, 0.0663], ["C", 0.5, 0.1667, 0.0663], ["C", 0.6667, 0.5, 0.0663], ["C", 0.8333, 0.8333, 0.0663], ["C", 0.6667, 1.0, 0.0663], ["C", 0.8333, 0.3333, 0.0663], ["C", 0.0, 0.6667, 0.0663], ["C", 0.0, 0.1667, 0.0663], ["Si", 0.1667, 0.5, 0.1062], ["Si", 0.3333, 0.8333, 0.1062], ["Si", 0.1667, 1.0, 0.1062], ["Si", 0.3333, 0.3333, 0.1062], ["Si", 0.5, 0.6667, 0.1062], ["Si", 0.5, 0.1667, 0.1062], ["Si", 0.6667, 0.5, 0.1062], ["Si", 0.8333, 0.8333, 0.1062], ["Si", 0.6667, 1.0, 0.1062], ["Si", 0.8333, 0.3333, 0.1062], ["Si", 0.0, 0.6667, 0.1062], ["Si", 0.0, 0.1667, 0.1062], ["C", 0.1667, 0.6667, 0.1195], ["C", 0.3333, 0.0, 0.1195], ["C", 0.1667, 0.1667, 0.1195], ["C", 0.3333, 0.5, 0.1195], ["C", 0.5, 0.8333, 0.1195], ["C", 0.5, 0.3333, 0.1195], ["C", 0.6667, 0.6667, 0.1195], ["C", 0.8333, 0.0, 0.1195], ["C", 0.6667, 0.1667, 0.1195], ["C", 0.8333, 0.5, 0.1195], ["C", 0.0, 0.8333, 0.1195], ["C", 0.0, 0.3333, 0.1195], ["Si", 0.1667, 0.6667, 0.1593], ["Si", 0.3333, 0.0, 0.1593], ["Si", 0.1667, 0.1667, 0.1593], ["Si", 0.3333, 0.5, 0.1593], ["Si", 0.5, 0.8333, 0.1593], ["Si", 0.5, 0.3333, 0.1593], ["Si", 0.6667, 0.6667, 0.1593], ["Si", 0.8333, 0.0, 0.1593], ["Si", 0.6667, 0.1667, 0.1593], ["Si", 0.8333, 0.5, 0.1593], ["Si", 0.0, 0.8333, 0.1593], ["Si", 0.0, 0.3333, 0.1593], ["C", 1.0, 0.5, 0.1725], ["C", 0.1667, 0.8333, 0.1725], ["C", 0.0, 0.0, 0.1725], ["C", 0.1667, 0.3333, 0.1725], ["C", 0.3333, 0.6667, 0.1725], ["C", 0.3333, 0.1667, 0.1725], ["C", 0.5, 0.5, 0.1725], ["C", 0.6667, 0.8333, 0.1725], ["C", 0.5, 1.0, 0.1725], ["C", 0.6667, 0.3333, 0.1725], ["C", 0.8333, 0.6667, 0.1725], ["C", 0.8333, 0.1667, 0.1725], ["Si", 1.0, 0.5, 0.2124], ["Si", 0.1667, 0.8333, 0.2124], ["Si", 0.0, 0.0, 0.2124], ["Si", 0.1667, 0.3333, 0.2124], ["Si", 0.3333, 0.6667, 0.2124], ["Si", 0.3333, 0.1667, 0.2124], ["Si", 0.5, 0.5, 0.2124], ["Si", 0.6667, 0.8333, 0.2124], ["Si", 0.5, 1.0, 0.2124], ["Si", 0.6667, 0.3333, 0.2124], ["Si", 0.8333, 0.6667, 0.2124], ["Si", 0.8333, 0.1667, 0.2124], ["C", 0.1667, 0.6667, 0.2257], ["C", 0.3333, 0.0, 0.2257], ["C", 0.1667, 0.1667, 0.2257], ["C", 0.3333, 0.5, 0.2257], ["C", 0.5, 0.8333, 0.2257], ["C", 0.5, 0.3333, 0.2257], ["C", 0.6667, 0.6667, 0.2257], ["C", 0.8333, 0.0, 0.2257], ["C", 0.6667, 0.1667, 0.2257], ["C", 0.8333, 0.5, 0.2257], ["C", 0.0, 0.8333, 0.2257], ["C", 0.0, 0.3333, 0.2257], ["H", 0.1667, 0.6667, 0.2483], ["H", 0.3333, 0.0, 0.2483], ["H", 0.1667, 0.1667, 0.2483], ["H", 0.3333, 0.5, 0.2483], ["H", 0.5, 0.8333, 0.2483], ["H", 0.5, 0.3333, 0.2483], ["H", 0.6667, 0.6667, 0.2483], ["H", 0.8333, 0.0, 0.2483], ["H", 0.6667, 0.1667, 0.2483], ["H", 0.8333, 0.5, 0.2483], ["H", 0.0, 0.8333, 0.2483], ["H", 0.0, 0.3333, 0.2483], ["O", 0.2592, 0.3278, 0.714], ["Zr", 0.6746, 0.1063, 0.692], ["Zr", 0.5862, 0.4204, 0.8897], ["O", 0.3239, 0.162, 0.6112], ["O", 0.2564, 0.4225, 0.6638], ["O", 0.4279, 0.8121, 0.7845], ["O", 0.424, 0.2559, 0.9109], ["O", 0.3919, 0.579, 0.821], ["O", 0.1982, 0.3704, 0.9091], ["O", 0.7063, 0.1385, 0.8537], ["O", 0.1381, 0.7347, 0.7824], ["Zr", 0.841, 0.9567, 0.7534], ["O", 0.4262, 0.2862, 0.6717], ["O", 0.1733, 0.3475, 0.6132], ["O", 0.0126, 0.5221, 0.6659], ["O", 0.7691, 0.5751, 0.9119], ["O", 0.0111, 0.1683, 0.7407], ["O", 0.4181, 0.319, 0.7569], ["O", 0.6285, 0.3276, 0.8542], ["Zr", 0.8395, 0.4603, 0.9371], ["Zr", 0.368, 0.5449, 0.6985], ["O", 0.5474, 0.5086, 0.7139], ["O", 0.194, 0.8391, 0.966], ["O", 0.9976, 0.4932, 0.6126], ["P", 0.4006, 0.4499, 0.8338], ["O", 0.4676, 0.979, 0.6722], ["O", 0.3735, 0.0477, 0.7702], ["O", 0.8518, 0.8353, 0.6567], ["O", 0.9157, 0.3256, 0.8082], ["Zr", 0.5789, 0.5553, 0.7626], ["O", 0.5585, 0.6758, 0.6701], ["O", 0.8815, 0.3939, 0.7314], ["O", 0.186, 0.3445, 0.9652], ["Zr", 0.4876, 0.8485, 0.6434], ["O", 0.3361, 0.7089, 0.9647], ["O", 0.6766, 0.8372, 0.9646], ["Zr", 0.3393, 0.3545, 0.9377], ["O", 0.7695, 0.8593, 0.9107], ["O", 0.8451, 0.159, 0.6129], ["O", 0.5056, 0.5327, 0.914], ["O", 0.6875, 0.9702, 0.6617], ["O", 0.3816, 0.5556, 0.7541], ["O", 0.9105, 0.9268, 0.7109], ["O", 0.6882, 0.306, 0.9095], ["Zr", 0.0077, 0.5598, 0.7086], ["O", 0.7286, 0.5494, 0.662], ["O", 0.3339, 0.6687, 0.6123], ["O", 0.1524, 0.8478, 0.6728], ["O", 0.8726, 0.6368, 0.7107], ["Zr", 0.5553, 0.9959, 0.7597], ["O", 0.6931, 0.7471, 0.739], ["P", 0.5793, 0.166, 0.8517], ["O", 0.6653, 0.2052, 0.7732], ["Zr", 0.5251, 0.1095, 0.9172], ["Zr", 0.509, 0.249, 0.7894], ["O", 0.3385, 0.1926, 0.9642], ["O", 0.6976, 0.453, 0.776], ["O", 0.1303, 0.2397, 0.7946], ["Zr", 0.4356, 0.2755, 0.7143], ["O", 0.9952, 0.5195, 0.9667], ["O", 0.6143, 0.8403, 0.8515], ["Zr", 0.8344, 0.0302, 0.9397], ["Zr", 0.0695, 0.1281, 0.7025], ["Zr", 0.8612, 0.3913, 0.7746], ["O", 0.6553, 0.824, 0.6132], ["O", 0.7116, 0.0335, 0.7289], ["O", 0.0371, 0.3594, 0.8688], ["O", 0.2367, 0.0655, 0.7164], ["O", 0.9177, 0.0671, 0.8476], ["O", 0.3421, 0.8723, 0.9226], ["O", 0.6759, 0.3422, 0.6116], ["O", 0.7041, 0.9627, 0.7829], ["O", 0.4526, 0.3877, 0.8092], ["O", 0.6605, 0.0341, 0.9134], ["O", 0.2072, 0.5646, 0.7154], ["Zr", 0.1567, 0.9016, 0.7634], ["O", 0.4131, 0.8497, 0.7296], ["Zr", 0.6632, 0.6528, 0.6363], ["O", 0.1477, 0.7674, 0.7295], ["O", 0.9464, 0.1657, 0.9059], ["Zr", 0.034, 0.2592, 0.8309], ["Zr", 0.2624, 0.6747, 0.7578], ["O", 0.935, 0.1734, 0.6789], ["Zr", 0.1912, 0.3415, 0.7601], ["O", 0.9855, 0.4169, 0.9162], ["P", 0.3307, 0.8435, 0.9534], ["Zr", 0.1747, 0.5271, 0.6409], ["Zr", 0.8123, 0.4384, 0.6434], ["Zr", 0.8842, 0.0528, 0.6437], ["O", 0.1557, 0.8307, 0.6116], ["O", 0.9909, 0.9933, 0.611], ["O", 0.981, 0.0103, 0.964], ["Zr", 0.0573, 0.8809, 0.6416], ["O", 0.7402, 0.2842, 0.6704], ["O", 0.491, 0.4862, 0.6136], ["O", 0.8167, 0.6489, 0.9641], ["O", 0.8447, 0.6697, 0.6125], ["O", 0.1005, 0.4672, 0.7668], ["O", 0.1167, 0.0965, 0.6575], ["P", 0.0461, 0.3346, 0.9002], ["Zr", 0.7538, 0.7126, 0.6995], ["O", 0.8193, 0.1669, 0.9661], ["O", 0.5031, 0.5142, 0.9655], ["Zr", 0.565, 0.7861, 0.8119], ["O", 0.3189, 0.6884, 0.666], ["O", 0.6774, 0.3376, 0.965], ["Zr", 0.6787, 0.6767, 0.9356], ["O", 0.4721, 0.9848, 0.9656], ["O", 0.4923, 0.9768, 0.6122], ["O", 0.5136, 0.5, 0.8573], ["O", 0.5181, 0.1364, 0.7158], ["O", 0.4727, 0.0776, 0.8759], ["Zr", 0.7554, 0.9953, 0.8747], ["O", 0.2521, 0.3362, 0.844], ["Zr", 0.3132, 0.9293, 0.7025], ["O", 0.4992, 0.1169, 0.8233], ["O", 0.9903, 0.9232, 0.7711], ["O", 0.6569, 0.6896, 0.7943], ["Zr", 0.305, 0.2809, 0.6411]]}, "structure_after_r2scan": {"lattice_angstrom": [[9.228, 5.328, 0.0], [-9.228, 5.328, 0.0], [0.0, 0.0, 47.417]], "sites_fractional": [["Si", 0.9986, 0.496, 0.5777], ["Si", 0.166, 0.8311, 0.578], ["Si", 0.9986, 0.9963, 0.5771], ["Si", 0.1659, 0.3321, 0.578], ["Si", 0.3337, 0.6655, 0.5772], ["Si", 0.3319, 0.161, 0.577], ["Si", 0.4965, 0.4931, 0.578], ["Si", 0.6647, 0.8303, 0.5779], ["Si", 0.4989, 0.9953, 0.5788], ["Si", 0.667, 0.3308, 0.5781], ["Si", 0.8377, 0.6645, 0.5773], ["Si", 0.8341, 0.1633, 0.5788], ["C", 0.1658, 0.664, 0.565], ["C", 0.3334, 0.9961, 0.5647], ["C", 0.1656, 0.165, 0.5647], ["C", 0.3332, 0.498, 0.5648], ["C", 0.5001, 0.8306, 0.5645], ["C", 0.4993, 0.3297, 0.5648], ["C", 0.6661, 0.6626, 0.5658], ["C", 0.8314, 0.9963, 0.5648], ["C", 0.6666, 0.1634, 0.5657], ["C", 0.8338, 0.4974, 0.5644], ["C", 0.0007, 0.8316, 0.5641], ["C", 0.9993, 0.3303, 0.5649], ["Si", 0.1663, 0.6663, 0.525], ["Si", 0.3334, 0.9991, 0.525], ["Si", 0.1662, 0.1666, 0.5249], ["Si", 0.3333, 0.4995, 0.5249], ["Si", 0.5001, 0.833, 0.5248], ["Si", 0.5, 0.3328, 0.5249], ["Si", 0.6664, 0.6658, 0.5252], ["Si", 0.8326, 0.9994, 0.525], ["Si", 0.6666, 0.1659, 0.5254], ["Si", 0.8336, 0.4995, 0.5248], ["Si", 0.0002, 0.833, 0.5246], ["Si", 0.9997, 0.3326, 0.525], ["C", 0.1667, 0.5, 0.5117], ["C", 0.3333, 0.8333, 0.5117], ["C", 0.1667, 1.0, 0.5117], ["C", 0.3333, 0.3333, 0.5117], ["C", 0.5, 0.6667, 0.5117], ["C", 0.5, 0.1667, 0.5117], ["C", 0.6667, 0.5, 0.5117], ["C", 0.8333, 0.8333, 0.5117], ["C", 0.6667, 1.0, 0.5117], ["C", 0.8333, 0.3333, 0.5117], ["C", 0.0, 0.6667, 0.5117], ["C", 0.0, 0.1667, 0.5117], ["Si", 0.1667, 0.5, 0.4717], ["Si", 0.3333, 0.8333, 0.4717], ["Si", 0.1667, 1.0, 0.4717], ["Si", 0.3333, 0.3333, 0.4717], ["Si", 0.5, 0.6667, 0.4717], ["Si", 0.5, 0.1667, 0.4717], ["Si", 0.6667, 0.5, 0.4717], ["Si", 0.8333, 0.8333, 0.4717], ["Si", 0.6667, 1.0, 0.4717], ["Si", 0.8333, 0.3333, 0.4717], ["Si", 0.0, 0.6667, 0.4717], ["Si", 0.0, 0.1667, 0.4717], ["C", 0.1667, 0.6667, 0.4584], ["C", 0.3333, 0.0, 0.4584], ["C", 0.1667, 0.1667, 0.4584], ["C", 0.3333, 0.5, 0.4584], ["C", 0.5, 0.8333, 0.4584], ["C", 0.5, 0.3333, 0.4584], ["C", 0.6667, 0.6667, 0.4584], ["C", 0.8333, 0.0, 0.4584], ["C", 0.6667, 0.1667, 0.4584], ["C", 0.8333, 0.5, 0.4584], ["C", 0.0, 0.8333, 0.4584], ["C", 0.0, 0.3333, 0.4584], ["Si", 0.1667, 0.6667, 0.4186], ["Si", 0.3333, 0.0, 0.4186], ["Si", 0.1667, 0.1667, 0.4186], ["Si", 0.3333, 0.5, 0.4186], ["Si", 0.5, 0.8333, 0.4186], ["Si", 0.5, 0.3333, 0.4186], ["Si", 0.6667, 0.6667, 0.4186], ["Si", 0.8333, 0.0, 0.4186], ["Si", 0.6667, 0.1667, 0.4186], ["Si", 0.8333, 0.5, 0.4186], ["Si", 0.0, 0.8333, 0.4186], ["Si", 0.0, 0.3333, 0.4186], ["C", 1.0, 0.5, 0.4055], ["C", 0.1667, 0.8333, 0.4055], ["C", 0.0, 0.0, 0.4055], ["C", 0.1667, 0.3333, 0.4055], ["C", 0.3333, 0.6667, 0.4055], ["C", 0.3333, 0.1667, 0.4055], ["C", 0.5, 0.5, 0.4055], ["C", 0.6667, 0.8333, 0.4055], ["C", 0.5, 1.0, 0.4055], ["C", 0.6667, 0.3333, 0.4055], ["C", 0.8333, 0.6667, 0.4055], ["C", 0.8333, 0.1667, 0.4055], ["Si", 1.0, 0.5, 0.3655], ["Si", 0.1667, 0.8333, 0.3655], ["Si", 0.0, 0.0, 0.3655], ["Si", 0.1667, 0.3333, 0.3655], ["Si", 0.3333, 0.6667, 0.3655], ["Si", 0.3333, 0.1667, 0.3655], ["Si", 0.5, 0.5, 0.3655], ["Si", 0.6667, 0.8333, 0.3655], ["Si", 0.5, 1.0, 0.3655], ["Si", 0.6667, 0.3333, 0.3655], ["Si", 0.8333, 0.6667, 0.3655], ["Si", 0.8333, 0.1667, 0.3655], ["C", 0.1667, 0.6667, 0.3522], ["C", 0.3333, 0.0, 0.3522], ["C", 0.1667, 0.1667, 0.3522], ["C", 0.3333, 0.5, 0.3522], ["C", 0.5, 0.8333, 0.3522], ["C", 0.5, 0.3333, 0.3522], ["C", 0.6667, 0.6667, 0.3522], ["C", 0.8333, 0.0, 0.3522], ["C", 0.6667, 0.1667, 0.3522], ["C", 0.8333, 0.5, 0.3522], ["C", 0.0, 0.8333, 0.3522], ["C", 0.0, 0.3333, 0.3522], ["H", 0.1667, 0.6667, 0.3297], ["H", 0.3333, 0.0, 0.3297], ["H", 0.1667, 0.1667, 0.3297], ["H", 0.3333, 0.5, 0.3297], ["H", 0.5, 0.8333, 0.3297], ["H", 0.5, 0.3333, 0.3297], ["H", 0.6667, 0.6667, 0.3297], ["H", 0.8333, 0.0, 0.3297], ["H", 0.6667, 0.1667, 0.3297], ["H", 0.8333, 0.5, 0.3297], ["H", 0.0, 0.8333, 0.3297], ["H", 0.0, 0.3333, 0.3297], ["Si", 0.9991, 0.5031, 0.0005], ["Si", 0.1675, 0.8356, 0.0016], ["Si", 0.999, 0.0048, 0.9987], ["Si", 0.1686, 0.3357, 0.999], ["Si", 0.3327, 0.6712, 0.001], ["Si", 0.3333, 0.1729, 0.9989], ["Si", 0.5013, 0.5038, 0.0004], ["Si", 0.6691, 0.8349, 0.9999], ["Si", 0.4986, 0.0028, 0.0017], ["Si", 0.6681, 0.337, 0.9997], ["Si", 0.8313, 0.6644, 0.9993], ["Si", 0.8321, 0.1694, 0.0002], ["C", 0.1669, 0.6691, 0.014], ["C", 0.333, 0.0044, 0.0134], ["C", 0.1658, 0.1681, 0.0129], ["C", 0.3339, 0.5049, 0.0128], ["C", 0.5017, 0.8362, 0.013], ["C", 0.5009, 0.3366, 0.013], ["C", 0.6678, 0.6692, 0.0133], ["C", 0.8326, 0.0022, 0.0133], ["C", 0.6649, 0.1684, 0.0131], ["C", 0.8328, 0.5015, 0.014], ["C", 0.9994, 0.8353, 0.0115], ["C", 0.0008, 0.3356, 0.0125], ["Si", 0.1664, 0.6665, 0.0535], ["Si", 0.3332, 0.0014, 0.0532], ["Si", 0.1662, 0.1666, 0.0526], ["Si", 0.3332, 0.5009, 0.0529], ["Si", 0.5007, 0.8336, 0.0532], ["Si", 0.5003, 0.3339, 0.0528], ["Si", 0.667, 0.6669, 0.053], ["Si", 0.8334, 0.0004, 0.0529], ["Si", 0.6661, 0.1669, 0.0531], ["Si", 0.8327, 0.5001, 0.0532], ["Si", 0.9997, 0.8336, 0.0525], ["Si", 0.0002, 0.3333, 0.0526], ["C", 0.1667, 0.5, 0.0663], ["C", 0.3333, 0.8333, 0.0663], ["C", 0.1667, 1.0, 0.0663], ["C", 0.3333, 0.3333, 0.0663], ["C", 0.5, 0.6667, 0.0663], ["C", 0.5, 0.1667, 0.0663], ["C", 0.6667, 0.5, 0.0663], ["C", 0.8333, 0.8333, 0.0663], ["C", 0.6667, 1.0, 0.0663], ["C", 0.8333, 0.3333, 0.0663], ["C", 0.0, 0.6667, 0.0663], ["C", 0.0, 0.1667, 0.0663], ["Si", 0.1667, 0.5, 0.1062], ["Si", 0.3333, 0.8333, 0.1062], ["Si", 0.1667, 1.0, 0.1062], ["Si", 0.3333, 0.3333, 0.1062], ["Si", 0.5, 0.6667, 0.1062], ["Si", 0.5, 0.1667, 0.1062], ["Si", 0.6667, 0.5, 0.1062], ["Si", 0.8333, 0.8333, 0.1062], ["Si", 0.6667, 1.0, 0.1062], ["Si", 0.8333, 0.3333, 0.1062], ["Si", 0.0, 0.6667, 0.1062], ["Si", 0.0, 0.1667, 0.1062], ["C", 0.1667, 0.6667, 0.1195], ["C", 0.3333, 0.0, 0.1195], ["C", 0.1667, 0.1667, 0.1195], ["C", 0.3333, 0.5, 0.1195], ["C", 0.5, 0.8333, 0.1195], ["C", 0.5, 0.3333, 0.1195], ["C", 0.6667, 0.6667, 0.1195], ["C", 0.8333, 0.0, 0.1195], ["C", 0.6667, 0.1667, 0.1195], ["C", 0.8333, 0.5, 0.1195], ["C", 0.0, 0.8333, 0.1195], ["C", 0.0, 0.3333, 0.1195], ["Si", 0.1667, 0.6667, 0.1593], ["Si", 0.3333, 0.0, 0.1593], ["Si", 0.1667, 0.1667, 0.1593], ["Si", 0.3333, 0.5, 0.1593], ["Si", 0.5, 0.8333, 0.1593], ["Si", 0.5, 0.3333, 0.1593], ["Si", 0.6667, 0.6667, 0.1593], ["Si", 0.8333, 0.0, 0.1593], ["Si", 0.6667, 0.1667, 0.1593], ["Si", 0.8333, 0.5, 0.1593], ["Si", 0.0, 0.8333, 0.1593], ["Si", 0.0, 0.3333, 0.1593], ["C", 1.0, 0.5, 0.1725], ["C", 0.1667, 0.8333, 0.1725], ["C", 0.0, 0.0, 0.1725], ["C", 0.1667, 0.3333, 0.1725], ["C", 0.3333, 0.6667, 0.1725], ["C", 0.3333, 0.1667, 0.1725], ["C", 0.5, 0.5, 0.1725], ["C", 0.6667, 0.8333, 0.1725], ["C", 0.5, 1.0, 0.1725], ["C", 0.6667, 0.3333, 0.1725], ["C", 0.8333, 0.6667, 0.1725], ["C", 0.8333, 0.1667, 0.1725], ["Si", 1.0, 0.5, 0.2124], ["Si", 0.1667, 0.8333, 0.2124], ["Si", 0.0, 0.0, 0.2124], ["Si", 0.1667, 0.3333, 0.2124], ["Si", 0.3333, 0.6667, 0.2124], ["Si", 0.3333, 0.1667, 0.2124], ["Si", 0.5, 0.5, 0.2124], ["Si", 0.6667, 0.8333, 0.2124], ["Si", 0.5, 1.0, 0.2124], ["Si", 0.6667, 0.3333, 0.2124], ["Si", 0.8333, 0.6667, 0.2124], ["Si", 0.8333, 0.1667, 0.2124], ["C", 0.1667, 0.6667, 0.2257], ["C", 0.3333, 0.0, 0.2257], ["C", 0.1667, 0.1667, 0.2257], ["C", 0.3333, 0.5, 0.2257], ["C", 0.5, 0.8333, 0.2257], ["C", 0.5, 0.3333, 0.2257], ["C", 0.6667, 0.6667, 0.2257], ["C", 0.8333, 0.0, 0.2257], ["C", 0.6667, 0.1667, 0.2257], ["C", 0.8333, 0.5, 0.2257], ["C", 0.0, 0.8333, 0.2257], ["C", 0.0, 0.3333, 0.2257], ["H", 0.1667, 0.6667, 0.2483], ["H", 0.3333, 0.0, 0.2483], ["H", 0.1667, 0.1667, 0.2483], ["H", 0.3333, 0.5, 0.2483], ["H", 0.5, 0.8333, 0.2483], ["H", 0.5, 0.3333, 0.2483], ["H", 0.6667, 0.6667, 0.2483], ["H", 0.8333, 0.0, 0.2483], ["H", 0.6667, 0.1667, 0.2483], ["H", 0.8333, 0.5, 0.2483], ["H", 0.0, 0.8333, 0.2483], ["H", 0.0, 0.3333, 0.2483], ["O", 0.2743, 0.337, 0.7146], ["Zr", 0.6809, 0.1022, 0.6921], ["Zr", 0.5909, 0.4085, 0.8901], ["O", 0.3276, 0.1587, 0.6112], ["O", 0.2517, 0.4133, 0.664], ["O", 0.4235, 0.8074, 0.7862], ["O", 0.428, 0.2441, 0.9111], ["O", 0.3964, 0.5658, 0.8215], ["O", 0.2003, 0.3554, 0.9091], ["O", 0.7166, 0.1294, 0.8542], ["O", 0.0908, 0.663, 0.7823], ["Zr", 0.8584, 0.9604, 0.7528], ["O", 0.4434, 0.3081, 0.6699], ["O", 0.1749, 0.345, 0.613], ["O", 0.0183, 0.518, 0.6661], ["O", 0.771, 0.5632, 0.9128], ["O", 0.0358, 0.1648, 0.7417], ["O", 0.4393, 0.3202, 0.7557], ["O", 0.6404, 0.3199, 0.8546], ["Zr", 0.8424, 0.4474, 0.9371], ["Zr", 0.3759, 0.5456, 0.6962], ["O", 0.5591, 0.5181, 0.7133], ["O", 0.194, 0.8371, 0.9662], ["O", 0.9983, 0.4906, 0.6127], ["P", 0.4056, 0.4366, 0.8341], ["O", 0.4705, 0.9694, 0.6738], ["O", 0.372, 0.0351, 0.7717], ["O", 0.8603, 0.8358, 0.6568], ["O", 0.9321, 0.3275, 0.8085], ["Zr", 0.6026, 0.5587, 0.7618], ["O", 0.5668, 0.6766, 0.6693], ["O", 0.9264, 0.4323, 0.7339], ["O", 0.1909, 0.3427, 0.9654], ["Zr", 0.4917, 0.8454, 0.6432], ["O", 0.3347, 0.7052, 0.9651], ["O", 0.6767, 0.8322, 0.9648], ["Zr", 0.3419, 0.3455, 0.9382], ["O", 0.7723, 0.8503, 0.911], ["O", 0.8469, 0.1588, 0.6133], ["O", 0.509, 0.52, 0.9141], ["O", 0.693, 0.9683, 0.6615], ["O", 0.4022, 0.5554, 0.7577], ["O", 0.921, 0.9347, 0.7102], ["O", 0.6903, 0.2921, 0.91], ["Zr", 0.0312, 0.5863, 0.7075], ["O", 0.7405, 0.5525, 0.6621], ["O", 0.3346, 0.6672, 0.6122], ["O", 0.154, 0.8349, 0.6757], ["O", 0.8833, 0.6449, 0.711], ["Zr", 0.568, 0.996, 0.7605], ["O", 0.7126, 0.7513, 0.7394], ["P", 0.5914, 0.1591, 0.8512], ["O", 0.681, 0.2096, 0.7722], ["Zr", 0.5236, 0.0946, 0.916], ["Zr", 0.5258, 0.2464, 0.7883], ["O", 0.3389, 0.1876, 0.9649], ["O", 0.7156, 0.4582, 0.7772], ["O", 0.1339, 0.215, 0.7958], ["Zr", 0.4508, 0.2838, 0.712], ["O", 0.9963, 0.5163, 0.9668], ["O", 0.6204, 0.8301, 0.8508], ["Zr", 0.8336, 0.0222, 0.9402], ["Zr", 0.0846, 0.1363, 0.7017], ["Zr", 0.9011, 0.4229, 0.7767], ["O", 0.6581, 0.8221, 0.6135], ["O", 0.7276, 0.0399, 0.7295], ["O", 0.0412, 0.3482, 0.8689], ["O", 0.2565, 0.0851, 0.711], ["O", 0.9266, 0.057, 0.8482], ["O", 0.3393, 0.8634, 0.9226], ["O", 0.6768, 0.3412, 0.6122], ["O", 0.7084, 0.9496, 0.7823], ["O", 0.4525, 0.3709, 0.8095], ["O", 0.6603, 0.0209, 0.913], ["O", 0.2293, 0.5812, 0.7161], ["Zr", 0.1543, 0.8661, 0.7715], ["O", 0.4291, 0.8528, 0.7309], ["Zr", 0.6708, 0.6499, 0.6355], ["O", 0.1646, 0.7821, 0.7334], ["O", 0.9472, 0.1537, 0.9059], ["Zr", 0.0416, 0.248, 0.831], ["Zr", 0.2774, 0.6557, 0.7585], ["O", 0.9441, 0.1733, 0.678], ["Zr", 0.2193, 0.3265, 0.7625], ["O", 0.9903, 0.4043, 0.9166], ["P", 0.3288, 0.8387, 0.9536], ["Zr", 0.1759, 0.5216, 0.6402], ["Zr", 0.816, 0.4338, 0.6438], ["Zr", 0.8888, 0.0507, 0.6431], ["O", 0.1587, 0.8309, 0.6125], ["O", 0.994, 0.9894, 0.6115], ["O", 0.9821, 0.0083, 0.9645], ["Zr", 0.0691, 0.8836, 0.6435], ["O", 0.744, 0.2831, 0.6719], ["O", 0.4919, 0.4856, 0.6137], ["O", 0.8177, 0.6498, 0.9648], ["O", 0.8447, 0.6645, 0.6122], ["O", 0.1292, 0.4486, 0.7684], ["O", 0.1294, 0.0957, 0.6575], ["P", 0.049, 0.3217, 0.9001], ["Zr", 0.7641, 0.7185, 0.6988], ["O", 0.8192, 0.1629, 0.9658], ["O", 0.5034, 0.5104, 0.9657], ["Zr", 0.5655, 0.7736, 0.8117], ["O", 0.3247, 0.679, 0.6654], ["O", 0.6802, 0.338, 0.9654], ["Zr", 0.6797, 0.6674, 0.936], ["O", 0.4705, 0.9806, 0.9655], ["O", 0.4947, 0.976, 0.6128], ["O", 0.5193, 0.4869, 0.8573], ["O", 0.5278, 0.1394, 0.7159], ["O", 0.4788, 0.0685, 0.8744], ["Zr", 0.7615, 0.9823, 0.8748], ["O", 0.2574, 0.3247, 0.8449], ["Zr", 0.3247, 0.9358, 0.705], ["O", 0.5172, 0.1134, 0.8222], ["O", 0.998, 0.905, 0.7704], ["O", 0.6637, 0.6804, 0.7953], ["Zr", 0.3128, 0.2847, 0.6397]]}, "definitions": "The barrier for holes is the channel's valence edge less the insulator's, and that for electrons is the insulator's conduction edge less the channel's. By our own rule, the glass's valence edge passes over one filled level for every 20 anions, which in oxides usually puts it 0.2 to 0.7 eV under the highest, and with nitrogen can put it further. Its conduction edge passes over up to as many empty levels that are spread over fewer than ten atoms.", "run_times": ["r²SCAN and HSE06 on the channel's crystal (8 atoms): 8 s on 16 vCPUs (Intel Xeon).", "melt, quench and vibrations of the glass with PET-MAD, 6 runs (107 atoms): 3,050 to 3,135 s each on 4 vCPUs (AMD EPYC).", "r²SCAN relaxation of the glass in the DFT code, 6 runs (107 atoms): 244 to 1,217 s each on 16 vCPUs (AMD EPYC, Intel Xeon).", "levels of the glass in the DFT code, once with HSE06 and twice with dielectric-dependent PBE0, 6 runs (107 atoms): 232 to 484 s each on 16 vCPUs (AMD EPYC, Intel Xeon).", "melt and quench of the insulator on the channel with PET-MAD, 10 runs (287 atoms): 834 to 2,010 s each on 16 vCPUs (AMD EPYC, Intel Xeon).", "r²SCAN relaxation of the stack in the DFT code, 10 runs (383 atoms): 207 to 511 s each on 16 vCPUs (AMD EPYC, Intel Xeon)."]}